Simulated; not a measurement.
{"formula": "Zn2SiO4", "space_group": "I-42d", "property": "effective masses", "method": {"name": "r²SCAN without spin–orbit coupling or phonons, as the bare bands' conductivity masses, averaged over each edge's carriers at 300 K", "program": "The DFT code and BoltzTraP2 26.3.1"}, "notes": ["A carrier's mass is the harmonic mean over directions.", "The distance to the next band is the least at one k-point, among the states within 0.1 eV of the edge.", "Coordinates of k are in the reciprocal axes of the conventional cell.", "The remaining notes are on the crystal's structure and ground state.", "The measured crystal that matches it was made under high pressure, and may be only metastable at normal pressure.", "A real form can lie above another if it is made at high pressure or temperature. DFT can also misrank two forms, as r²SCAN puts rutile above anatase, and hcp Co above bcc.", "The gap in r²SCAN is typically 20 to 30% too narrow, by our tests."], "caution": "Some of these results are doubtful; see the notes after them.", "values": {"electron_mass_mₑ": 0.36, "electron_masses_by_direction_mₑ": {"in the ab plane": 0.36, "along c": 0.38}, "electron_density_of_states_mass_mₑ": 0.36, "effective_density_of_conduction_states_at_300_K_per_cm3": 5.4e+18, "conduction_bottom_at": "Γ", "distance_to_the_next_conduction_band_eV": 3.79, "hole_mass_mₑ": 5.2, "hole_masses_by_direction_mₑ": {"in the ab plane": 4.3, "along c": 8.9}, "hole_density_of_states_mass_mₑ": 15, "effective_density_of_valence_states_at_300_K_per_cm3": 1.5e+21, "valence_top_at": "near k = (0.43, 0, 0.31)", "distance_to_the_next_valence_band_eV": 0.03}, "structure": {"cell": {"a": 7.013, "c": 6.442}, "sites": [["Zn", "8d", 0.3438, 0.25, 0.125], ["Si", "4a", 0, 0, 0], ["O", "16e", 0.0151, 0.693, 0.3921]], "relaxed_in": "r²SCAN", "starting_structure": "a measured one from the Crystallography Open Database"}, "ground_state": {"method": "r²SCAN", "program": "dft", "energy_above_hull_meV_per_atom": 15, "magnetic_order": "none"}, "notes_on_the_results": {"notes": ["The remaining notes are on the crystal's structure and ground state.", "The crystal lies 15 meV per atom above another structure of this formula, a measured one (COD 9007627) in space group R-3."], "on_the_method": {"known_error": "We have no test on bands as narrow as its holes', whose masses depend strongly on the functional, and whose real carriers often hop as small polarons, while in our tests the electrons' masses of 12 semiconductors were 8% off HSE06's."}}, "run_times": {"this_property": ["r²SCAN single point with band energies, 3 runs (14 atoms, 4×4×4 k-mesh): from 6 s (bands at 1 k-point) to 35 s (bands at 40 k-points) on 4 vCPUs, summing to 53 s.", "r²SCAN single point with band energies, 4 runs (14 atoms, 4×4×4 k-mesh): from 6 s (bands at 127 k-points) to 13 s (bands at 320 k-points) on 16 vCPUs (AMD EPYC), summing to 44 s.", "BoltzTraP2, band interpolation and Boltzmann transport (14 atoms, 7 bands, 393 irreducible k-points): 19 s on 4 vCPUs (AMD EPYC).", "Together these used 17 vCPU-minutes."]}}